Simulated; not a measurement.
{"formula": "CaCrTeO6", "space_group": "P-31c", "property": "surface energy and band edges", "of": {"face": "(1 0 -1 0)", "termination": "Te (out of CrTe), with half a plane of O at 0.17 Å, half a plane of O at 1.30 Å, Cr (out of CrTe) at 1.52 Å and Ca2O4 at 2.96 Å beneath it as cut"}, "method": {"name": "r²SCAN on a slab, with HSE06 for the band edges that are marked so", "program": "dft"}, "notes": ["The cut isn't flat, but goes round some atoms.", "The slab is bare and stoichiometric. A learned potential (PET-OMat) chose its cut and starting positions, from which r²SCAN relaxed it, with its middle held.", "The values leave out spin–orbit coupling.", "The remaining notes are on the crystal's structure and ground state.", "r²SCAN can choose the wrong magnetic order, or give one to a crystal that really has none."], "caution": "Some of these results are doubtful; see the notes after them.", "structure": {"cell": {"a": 5.083, "c": 10.082}, "sites": [["Ca", "2b", 0, 0, 0], ["Cr", "2c", "1/3", "2/3", 0.25], ["Te", "2d", "2/3", "1/3", 0.25], ["O", "12i", -0.0021, 0.373, 0.6444]], "relaxed_in": "r²SCAN", "starting_structure": "a calculated one from the Alexandria database", "slab": {"atoms": 180, "thickness_A": 22.1, "surface_cell": {"a": 10.1, "b": 11.23, "gamma": 116.2}}}, "values": {"surface_energy_J_per_m2": null, "ionisation_energy_eV": null, "electron_affinity_eV": null}, "ground_state": {"method": "r²SCAN", "program": "dft", "energy_above_hull_meV_per_atom": 17, "magnetic_order": "antiferromagnetic"}, "notes_on_the_results": {"notes": ["The slab, or the cell that it's set against, may not have kept the crystal's state of spins and orbitals. So its figures are unreliable, and none is given as a value.", "The cut breaks 7.9 Ca–O (2.38 Å) and 7.9 Te–O (1.91 to 1.97 Å) bonds per nm², for the two new faces together.", "The remaining notes are on the crystal's structure and ground state.", "In its magnetic order, a distortion strains the crystal by up to 1.7% and shifts atoms by up to 0.06 Å, which is averaged out in the structure that is given.", "Without a U, the gap in r²SCAN of a compound with moments on an open d shell can be several times too narrow."], "on_the_method": {"known_error": "None applies, since it gives no value."}}, "run_times": {"this_property": ["The learned potential PET-OMat, first guess at the structure, which DFT may not use (36 atoms): 9 s on 4 vCPUs (Intel Xeon).", "The learned potential PET-OMat, screening and relaxations of candidate slabs, 5 runs: from 11 s (at most 96 atoms) to 13 min (at most 200 atoms, 9 faces) on 16 vCPUs (AMD EPYC), summing to 22 min.", "r²SCAN relaxation in a fixed cell, 10 runs (spin-polarised, cell with vacuum): from 82 s (72 atoms, 15 k-points, 7 steps) to 9.6 min (144 atoms, 12 k-points, 6 steps) on 16 vCPUs (AMD EPYC), summing to 51 min.", "r²SCAN relaxation in a fixed cell (216 atoms, 12 k-points, spin-polarised, cell with vacuum, 8 steps): 13 min on 32 vCPUs (AMD EPYC).", "r²SCAN single point, 16 runs (spin-polarised): from 30 s (36 atoms, 72 k-points) to 12 min (144 atoms, 30 k-points, cell with vacuum) on 16 vCPUs (AMD EPYC), summing to 52 min.", "r²SCAN single point (216 atoms, 30 k-points, spin-polarised, cell with vacuum): 17 min on 32 vCPUs (AMD EPYC).", "r²SCAN single point with band energies (216 atoms, 30 k-points, bands at 14 k-points, spin-polarised, cell with vacuum): 26 min on 32 vCPUs (Intel Xeon).", "r²SCAN single point with band energies, 6 runs (spin-polarised): from 13 s (36 atoms, 16 k-points, bands at 1 k-point) to 10 min (180 atoms, 9 k-points, bands at 14 k-points, cell with vacuum) on 16 vCPUs (AMD EPYC), summing to 36 min.", "HSE06 single point with band energies (36 atoms, 16 k-points, bands at 2 k-points, spin-polarised): 90 s on 16 vCPUs (AMD EPYC).", "HSE06 single point, 4 runs (spin-polarised, cell with vacuum): from 8.4 min (72 atoms, 8 k-points) to 12 min (108 atoms, 4 k-points) on 16 vCPUs (AMD EPYC), summing to 41 min.", "Together these used 84 vCPU-hours.", "These runs were for 5 cuts of its faces together."]}}